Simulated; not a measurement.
{"formula": "Li2BaZrS4", "space_group": "I-42m", "property": "spin–orbit splittings at the band edges", "method": {"name": "r²SCAN with spin–orbit coupling", "program": "dft", "known_error": "In our tests on 11 semiconductors with no atom heavier than tellurium, r²SCAN's split-off energies were typically 5% under the measured ones (in Carrier and Wei, arXiv:cond-mat/0403409), while its gaps are usually too narrow, and its spin splittings have had only one test against measurement (Sakano et al., arXiv:1205.3005)."}, "notes": ["The bands, and so the gap, were made self-consistent with spin–orbit coupling, with no atom moved.", "Coordinates of k are in the reciprocal axes of the conventional cell.", "The remaining notes are on the crystal's structure and ground state.", "The gap in r²SCAN is typically 20 to 30% too narrow, by our tests."], "values": {"r²SCAN_gap_without_the_coupling_eV": 3.05, "r²SCAN_gap_with_the_coupling_eV": 3.03, "valence_top_at": "zone-boundary point k = (0, 0, 1)", "conduction_bottom_at": "near k = (0.67, 0, 0)", "valence_spin_splitting_meV": 0, "valence_spin_splitting_coefficient_α_eV_Å": 0.06, "conduction_spin_splitting_meV": 31}, "structure": {"cell": {"a": 6.81, "c": 8.341}, "sites": [["Li", "4d", 0, 0.5, 0.25], ["Ba", "2a", 0, 0, 0], ["Zr", "2b", 0, 0, 0.5], ["S", "8i", 0.2032, 0.2032, 0.3305]], "relaxed_in": "r²SCAN", "starting_structure": "a calculated one from the Alexandria database"}, "ground_state": {"method": "r²SCAN", "program": "dft", "energy_above_hull_meV_per_atom": 66, "magnetic_order": "none"}, "notes_on_the_results": {"notes": ["Without the coupling, neither edge is a threefold level that lies clear of the other bands, so no split-off energy is given.", "Spins at the valence edge: the band's two branches lie within 1 meV of each other. Near the zone-boundary point k = (0, 0, 1) they part by 2αk, with a linear coefficient α of 0.06 eV Å across [0 0 1] and next to nothing along it. The spins turn the opposite way to k as k goes round the point, in Dresselhaus's pattern. Their component along any one axis makes up at most 50% of their squared length, with each direction of k weighted by its splitting squared. Rashba's pattern makes up 0% of the spins' squared length, with the same weights.", "Spins at the conduction edge: the band's two branches lie 31 meV apart. The edge is a valley away from the k-points at which time reversal makes them meet, so it has no linear coefficient. Of such points the band comes nearest to the edge at the zone-boundary point k = (0, 0, 1), 217 meV higher, near which its branches part by 2αk, with α of 0.17 eV Å across [0 0 1] and next to nothing along it."]}, "run_times": {"this_property": ["r²SCAN+SOC single point with band energies (8 atoms, 75 k-points, with a search for the band edges over many further k-points): 17 s on 16 vCPUs (Intel Xeon)."]}}